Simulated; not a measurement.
{"formula": "LaRhPdP2", "space_group": "P4/nmm", "property": "band gap", "method": {"name": "HSE06, without phonons or spin–orbit coupling", "program": "dft", "known_error": "In our tests HSE06 closed several narrow gaps, of up to 0.3 eV, and an optical one of 0.75 eV. A zero can also be false where the real crystal has a lower symmetry."}, "values": {"band_gap_eV": 0.0}, "structure": {"origin_choice": 2, "cell": {"a": 4.27, "c": 9.58}, "sites": [["La", "2c", 0.25, 0.25, 0.2555], ["Rh", "2c", 0.25, 0.25, 0.6054], ["Pd", "2a", 0.75, 0.25, 0], ["P", "2b", 0.75, 0.25, 0.5], ["P", "2c", 0.25, 0.25, 0.8563]], "relaxed_in": "r²SCAN", "starting_structure": "a guess, made by putting other elements into another crystal's structure, and relaxing or resizing it with learned potentials"}, "ground_state": {"method": "r²SCAN", "program": "dft", "energy_above_hull_meV_per_atom": 0, "band_gap_eV": 0.0, "magnetic_order": "none"}, "run_times": {"this_property": ["HSE06 single point with band energies (10 atoms, 147 k-points, bands at 11 k-points): 3.7 min on 16 vCPUs (AMD EPYC)."]}}